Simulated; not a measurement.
{"formula": "CuC2N8·H2O", "space_group": "C2/c", "property": "electric field gradients and quadrupole couplings", "method": {"name": "r²SCAN", "program": "dft", "known_error": "In our tests on 74 crystals, none a known magnet or with a U, 83 quadrupole couplings lay typically 10% from the measured ones, but small ones can be far off, and in four salts with nearly degenerate d orbitals Fe's Mössbauer splittings were mostly 1.6 to 3 times too large."}, "notes": ["The gradients are for atoms at rest. Vzz is the tensor's principal value of largest size. A coupling is the size of eQVzz/h, for the isotope's tabulated quadrupole moment Q (Stone, IAEA, INDC(NDS)-0833, 2021). A site's number counts its element's sites in the structure's order.", "The gradients are those of the magnetic state, whose order, uneven filling of the orbitals or slight distortion can give a site a gradient or an asymmetry that the structure's symmetry forbids. Where it makes a site's atoms differ, the largest is given. An NQR line leaves out the hyperfine field of that order, which would split it.", "Our tests had no ²H, and no ¹⁴N in a molecule. Where water or a CH₃, NH₃ or NH₄ group turns, a measured coupling is an average, and can be far smaller.", "The remaining notes are on the crystal's structure and ground state.", "r²SCAN can choose the wrong magnetic order, or give one to a crystal that really has none."], "caution": "Some of these results are doubtful; see the notes after them.", "structure": {"cell": {"a": 11.21, "b": 7.67, "c": 8.682, "beta": 128.86}, "sites": [["Cu", "4c", 0.25, 0.25, 0], ["C", "8f", 0.0575, 0.068, 0.2359], ["O", "4e", 0, 0.6, 0.25], ["N", "8f", 0.0565, 0.1827, 0.1207], ["N", "8f", 0.1789, 0.0397, 0.8227], ["N", "8f", 0.1802, 0.1411, 0.1393], ["N", "8f", 0.2458, 0.4902, 0.7413], ["H", "8f", 0.0351, 0.4764, 0.6965]], "relaxed_in": "r²SCAN", "starting_structure": "a measured one from the Crystallography Open Database"}, "values": {"sites": {"Cu": {"Vzz_1e21_V_per_m2": -11.8, "asymmetry": 0.1, "Vzz_axis": "at 88° to its shortest bond (to N)", "isotope": "63Cu", "quadrupole_coupling_size_MHz": 62.7, "highest_NQR_line_MHz": 31.4}, "C": {"Vzz_1e21_V_per_m2": -1.02, "asymmetry": 0.33}, "O": {"Vzz_1e21_V_per_m2": -13.5, "asymmetry": 0.84, "isotope": "17O", "quadrupole_coupling_size_MHz": 8.38, "highest_NQR_line_MHz": 2.28}, "N1": {"Vzz_1e21_V_per_m2": -9.12, "asymmetry": 0.39, "isotope": "14N", "quadrupole_coupling_size_MHz": 4.51, "highest_NQR_line_MHz": 3.81}, "N2": {"Vzz_1e21_V_per_m2": 5.38, "asymmetry": 0.93, "isotope": "14N", "quadrupole_coupling_size_MHz": 2.66, "highest_NQR_line_MHz": 2.61}, "N3": {"Vzz_1e21_V_per_m2": 6.07, "asymmetry": 0.81, "isotope": "14N", "quadrupole_coupling_size_MHz": 3.0, "highest_NQR_line_MHz": 2.86}, "N4": {"Vzz_1e21_V_per_m2": -8.87, "asymmetry": 0.56, "isotope": "14N", "quadrupole_coupling_size_MHz": 4.39, "highest_NQR_line_MHz": 3.91}, "H": {"Vzz_1e21_V_per_m2": 3.91, "asymmetry": 0.1, "isotope": "2H", "quadrupole_coupling_size_MHz": 0.271, "highest_NQR_line_MHz": 0.21}}}, "ground_state": {"method": "r²SCAN", "program": "dft", "energy_above_hull_meV_per_atom": 340, "magnetic_order": "antiferromagnetic"}, "notes_on_the_results": {"notes": ["Among the atoms of Cu, Vzz lies along 2 different directions.", "By Löwdin's projections, Cu's d orbitals hold 9.30 electrons, and dxy + dx²−y² − (dxz + dyz)/2 − dz² is −0.60, with z along the axis of Vzz. These counts move charge from anions to cations, so they compare only between sites with like neighbours, and to about 0.03 electron. A positive imbalance makes Vzz more positive, but uneven p orbitals, which aren't counted, often outweigh it.", "Where the asymmetry is near 1, Vzz's sign and axis say little.", "The remaining notes are on the crystal's structure and ground state.", "Without a U, the gap in r²SCAN of a compound with moments on an open d shell can be several times too narrow."]}, "run_times": {"this_property": ["r²SCAN single point with electric field gradients (28 atoms, 150 k-points, spin-polarised): 42 s on 16 vCPUs (AMD EPYC).", "r²SCAN single point (28 atoms, 150 k-points, spin-polarised): 52 s on 16 vCPUs (AMD EPYC).", "Together these used 25 vCPU-minutes."]}}